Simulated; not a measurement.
{"formula": "C16H16", "space_group": "P-4n2", "property": "effective masses", "method": {"name": "r²SCAN+rVV10 without spin–orbit coupling or phonons, as the bare bands' conductivity masses, averaged over each edge's carriers at 300 K", "program": "The DFT code and BoltzTraP2 26.3.1"}, "notes": ["A carrier's mass is the harmonic mean over directions.", "The distance to the next band is the least at one k-point, among the states within 0.1 eV of the edge.", "Coordinates of k are in the reciprocal axes of the conventional cell.", "The remaining notes are on the crystal's structure and ground state.", "In a crystal of molecules, the gap in r²SCAN+rVV10 was typically 35 to 45% narrower than by G₀W₀ in our tests."], "caution": "Some of these results are doubtful; see the notes after them.", "values": {"electron_mass_mₑ": 1.3, "electron_masses_by_direction_mₑ": {"in the ab plane": 1.3, "along c": 1.2}, "electron_density_of_states_mass_mₑ": 1.2, "effective_density_of_conduction_states_at_300_K_per_cm3": 3.4e+19, "conduction_bottom_at": "A", "distance_to_the_next_conduction_band_eV": 0.05, "hole_mass_mₑ": 10, "hole_masses_by_direction_mₑ": {"in the ab plane": 31, "along c": 4.4}, "hole_density_of_states_mass_mₑ": 20, "effective_density_of_valence_states_at_300_K_per_cm3": 2.2e+21, "valence_top_at": "X", "distance_to_the_next_valence_band_eV": 0.0}, "structure": {"cell": {"a": 7.583, "c": 9.091}, "sites": [["C", "8i", 0.03, 0.2422, 0.1799], ["C", "8i", 0.0366, 0.247, 0.3326], ["C", "8i", 0.0606, 0.414, 0.9444], ["C", "8i", 0.124, 0.3643, 0.0954], ["H", "8i", 0.0167, 0.6941, 0.8982], ["H", "8i", 0.0602, 0.3292, 0.63], ["H", "8i", 0.053, 0.8352, 0.3958], ["H", "8i", 0.0647, 0.8437, 0.1261]], "relaxed_in": "r²SCAN+rVV10", "starting_structure": "a measured one from the Crystallography Open Database"}, "ground_state": {"method": "r²SCAN+rVV10", "program": "dft", "energy_above_hull_meV_per_atom": 155, "magnetic_order": "none"}, "notes_on_the_results": {"notes": ["Two bands meet at the valence top, to within 5 meV.", "HSE06 puts the valence top near k = (0.33, 0, 0), so the holes' masses may differ from these.", "The remaining notes are on the crystal's structure and ground state.", "Another structure of this formula, one from the Materials Project in space group P-3m1, whose strongest bonds, judged by their lengths, form layers, lies 116 meV per atom below the crystal."], "on_the_method": {"known_error": "We have no test on crystals of molecules or on bands as narrow as its holes', whose masses depend strongly on the functional, and whose real carriers often hop as small polarons."}}, "run_times": {"this_property": ["r²SCAN+rVV10 single point with band energies, 6 runs (64 atoms, 3×3×3 k-mesh): from 13 s (bands at 1 k-point) to 1.9 min (bands at 320 k-points) on 16 vCPUs (Intel Xeon), summing to 5.6 min.", "BoltzTraP2, band interpolation and Boltzmann transport (64 atoms, 9 bands, 168 irreducible k-points): 3 s on 4 vCPUs (AMD EPYC).", "Together these used 89 vCPU-minutes."]}}